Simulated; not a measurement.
{"step": "H in the O vacancy + H on a nearby anion → the vacancy + H₂, in a cell of charge +2", "site": "a vacancy of O", "place": "0.7 Å into the amorphous SiO₂ from interface 1, GaN(1-100) under SiO₂", "stack": "SiO₂ on GaN(1-100)", "series": ["the reactions of one O vacancy (at O260, a vacancy of O) in a stack of SiO₂ on GaN(1-100), by the reagent"], "model": "The clean cell has 269 atoms and is 12.7 × 10.4 Å in the plane. It repeats 13 Å of GaN and 12 Å of amorphous SiO₂, with no vacuum. In the plane the GaN has r²SCAN's lattice constant (a = 3.184 Å). The film is one small, fully bonded network of about 2.2 g/cm³, which stands in for the glass. Each face has seven Ga–O and seven N–Si bonds to the film. The cell is one of 48 networks that were annealed by switching bonds under a model of springs, with four H atoms on chosen sorts of site. The learned potential PET-MAD relaxed the lowest, and r²SCAN chose among eight for a low energy, a clean gap, a small field in the channel and a usual density. The cell was aged until 47 anneals and pushes with PET-MAD proposed nothing that r²SCAN put 0.01 eV lower. r²SCAN then relaxed its atoms and its period. A real interface has many local structures, and this is only one.", "method": "Plane-wave PAW DFT in our DFT code, with waves that fade out about a cutoff of 510 eV and end at 561, the one k-point (¼, ¼, ¼) and 0.01 eV of Gaussian smearing. A model of springs sketched routes for this step, with its possible partners and the sides from which they meet. A learned potential followed those, and proposed 4 routes. The meta-GGA r²SCAN took a single point at each one's top, and relaxed the ends of each, with all atoms free in a fixed lattice. It ran a climbing-image nudged elastic band of five inner images on 2 of them, and the one with about the lowest top is given, with a preference for the named bonds and for low ends. The screened hybrid HSE06 then relaxed that route's ends and band again. The values in the double range-separated hybrid HISS are single points on HSE06's structures. A charge's periodic images are removed by this study's own solution of Komsa and Pasquarello's model for layered dielectrics. A band edge is the bulk's in the same functional, lined up by the potential in its layer. Every functional's start, top and end were solved with a search for lower electronic states. This is one step at one site of one model, and another mechanism can be lower. The energies have no vibrations, tunnelling or temperature.", "known_errors": "Against 10 measured activation energies of H₂'s reaction with dangling bonds and of the H's loss, with zero-point terms, HSE06 was 0.35 eV off on average (16% of their size). That missed our marks, but beat predicting no change between like cases. The others' mean misses were: HISS 0.36 eV (17%), r²SCAN 0.39 eV (18%). At the Si and Ge of a channel, its barriers counted from H₂ in the gas were on average 0.33 eV too low (21%), and its energies to free an H atom 0.48 eV too high (18%). Some of the measured barriers count from H₂ dissolved in the oxide, which could move that first error by 0.1 eV (6%) either way. Those are all in Si, SiGe, SiC or SiO₂, and no other material's, passivant's or step's energy was checked. In 162 cases drawn at random, a wider search from another seed found a top over 0.1 eV lower in r²SCAN for 11, by up to 1.05 eV (65% of its barrier). In 124 cases, VASP's r²SCAN barrier on the same structures differed by 0.01 eV on average (0.9%).", "notes": ["In HSE06 and r²SCAN the end's H₂ is stretched, so it is bound to the site and not free."], "conventions": "The reaction energy is the end's less the start's. Each is this route's own local minimum, with the reactants or the products side by side, and their lowest form can lie well under it. Atoms keep their numbers in the clean stack, but for added ones and the site's own H, which follow those, and z runs across the layers. Each near atom is given in one periodic image, so a bond may cross the cell's edge. An IAO charge is an atom's charge in our DFT code's intrinsic atomic orbitals. This thin cell's gap is wider than the bulk's, so it can hold a carrier on atoms that it would leave in a thick layer.", "bonds_in_HSE06": {"broken": ["Si172–H270", "O214–H271"], "formed": ["Ga153–H271", "H161–Si172", "H270–H271"]}, "barrier_eV": {"HSE06": 0.46, "HISS": 0.53, "r²SCAN": 0.47}, "reverse_barrier_eV": {"HSE06": 0.62, "HISS": 0.68, "r²SCAN": 0.69}, "reaction_energy_eV": {"HSE06": -0.16, "HISS": -0.15, "r²SCAN": -0.22}, "agreement_of_the_functionals": {"spread_of_the_barrier": "0.07 eV, or 15% of HSE06's barrier", "all_give_the_reaction_energy_one_sign": true}, "paths": {"HSE06": {"distance_along_it_angstrom": [0.0, 1.03, 2.32, 3.77, 4.41, 5.75, 6.08], "uncorrected_energy_eV": [0.0, 0.45, 0.3, 0.23, 0.23, -0.1, -0.11], "lengths_angstrom": {"Ga153–H270": [1.91, 1.66, 1.53, 1.55, 1.57, 2.08, 2.11], "Ga153–H271": [4.9, 4.67, 4.02, 2.7, 2.36, 1.86, 1.84], "H161–Si172": [2.83, 1.71, 1.51, 1.49, 1.48, 1.55, 1.55], "Si172–H270": [1.52, 1.89, 2.64, 2.75, 2.86, 3.13, 3.17], "O214–H271": [0.97, 0.97, 0.97, 1.0, 1.06, 2.22, 2.37], "H270–H271": [3.21, 3.16, 2.64, 1.43, 1.17, 0.79, 0.8]}}, "r²SCAN": {"distance_along_it_angstrom": [0.0, 1.04, 2.16, 3.51, 4.77, 5.88, 6.96], "uncorrected_energy_eV": [0.0, 0.47, 0.31, 0.27, 0.19, -0.12, -0.16], "lengths_angstrom": {"Ga153–H270": [1.89, 1.65, 1.53, 1.53, 1.59, 1.97, 2.13], "Ga153–H271": [4.9, 4.68, 4.16, 3.0, 2.32, 1.95, 1.83], "H161–Si172": [2.84, 1.71, 1.52, 1.49, 1.48, 1.54, 1.56], "Si172–H270": [1.52, 1.9, 2.65, 2.69, 2.84, 2.93, 3.17], "O214–H271": [0.97, 0.98, 0.97, 0.98, 1.11, 2.04, 2.38], "H270–H271": [3.22, 3.18, 2.79, 1.68, 1.09, 0.77, 0.8]}}}, "hydrogen's_vibrations_in_r²SCAN": {"moving_atoms_with_all_others_held": ["H161", "H270", "H271"], "harmonic_modes_per_cm": {"start": [301, 575, 708, 802, 1002, 1070, 1971, 2103, 3557], "top": [399, 827, 846, 878, 1043, 1224, 1501, 1604, 3521], "end": [295, 563, 643, 803, 870, 1106, 1169, 1835, 3446]}, "note": "The top's unstable mode needs atoms that are held here, so it isn't among these, and the top's zero-point term keeps a mode too many.", "zero_point_energy_to_add_eV": {"barrier": {"H": -0.015, "D": -0.011}, "reverse_barrier": {"H": 0.069, "D": 0.049}, "reaction_energy": {"H": -0.084, "D": -0.06}}}, "rates": {"about": "Estimates as (kT/h) exp(−barrier/kT), with any zero-point term above, and with no entropy or tunnelling. They are for atoms that already lie as at that end, so the supply of a reactant isn't in them. A barrier under 0.15 eV has none, nor has a path with no top between its ends, or an end that is held or that lies over a dip. The isotope ratio is from the harmonic partition functions of the modes above. An error of 0.1 eV is a factor of 18 at 125 °C, and of 6 at 400 °C.", "forward at 125 °C": {"log10_per_second": {"HSE06": 7.3, "HISS": 6.4, "r²SCAN": 7.2}, "spread_in_decades": 0.9, "rate_over_that_with_D_for_every_moving_H": 1.3}, "forward at 400 °C": {"log10_per_second": {"HSE06": 9.8, "HISS": 9.3, "r²SCAN": 9.7}, "spread_in_decades": 0.5, "rate_over_that_with_D_for_every_moving_H": 1.2}, "reverse at 125 °C": {"log10_per_second": {"HSE06": 4.2, "HISS": 3.4, "r²SCAN": 3.3}, "spread_in_decades": 0.9, "rate_over_that_with_D_for_every_moving_H": 0.7}, "reverse at 400 °C": {"log10_per_second": {"HSE06": 8.0, "HISS": 7.5, "r²SCAN": 7.5}, "spread_in_decades": 0.5, "rate_over_that_with_D_for_every_moving_H": 0.8}}, "electrons_in_HSE06": {"gap of GaN, eV": 3.21, "start": {"iao_charges": {"H270": -0.14, "H271": 0.48, "Si172": 1.56, "Ga153": 0.88, "O214": -0.74}, "localised orbitals over the valence edge of GaN": [{"eV": 3.77, "spin": "both", "filling": 0.0, "largest_shares": {"Ga153": 0.16, "H270": 0.12, "N155": 0.06, "Si172": 0.06}}]}, "top": {"iao_charges": {"H270": -0.18, "H271": 0.47, "Si172": 1.56, "Ga153": 0.79, "O214": -0.73}}, "end": {"iao_charges": {"H270": 0.2, "H271": -0.04, "Si172": 1.57, "Ga153": 0.88, "O214": -0.89}, "localised orbitals over the valence edge of GaN": [{"eV": 4.66, "spin": "both", "filling": 0.0, "largest_shares": {"Ga153": 0.15, "H270": 0.07, "H271": 0.07, "N135": 0.04}}]}}, "ends_in_HSE06": {"start": [{"atom": "H270", "bonds_angstrom": {"Si172": 1.519, "Ga153": 1.908}, "bond_angles_degrees": [123.3]}, {"atom": "H271", "bonds_angstrom": {"O214": 0.969}}, {"atom": "Si172", "bonds_angstrom": {"H270": 1.519, "O244": 1.576, "O214": 1.67, "N151": 1.683}, "bond_angles_degrees": [99.1, 106.8, 110.5, 111.6, 112.9, 114.8]}, {"atom": "Ga153", "bonds_angstrom": {"N130": 1.902, "N135": 1.902, "H270": 1.908, "N155": 1.949}, "bond_angles_degrees": [96.4, 101.4, 107.3, 114.1, 114.3, 119.4]}, {"atom": "O214", "bonds_angstrom": {"H271": 0.969, "Si172": 1.67, "Si187": 1.818}, "bond_angles_degrees": [112.6, 123.0, 123.9]}], "end": [{"atom": "H270", "bonds_angstrom": {"H271": 0.795}}, {"atom": "H271", "bonds_angstrom": {"H270": 0.795, "Ga153": 1.842}, "bond_angles_degrees": [98.3]}, {"atom": "Si172", "bonds_angstrom": {"H161": 1.554, "O214": 1.574, "O244": 1.578, "N151": 1.723}, "bond_angles_degrees": [99.4, 107.0, 108.2, 111.0, 112.5, 117.3]}, {"atom": "Ga153", "bonds_angstrom": {"H271": 1.842, "N135": 1.897, "N130": 1.903, "N155": 1.97}, "bond_angles_degrees": [94.8, 105.7, 106.9, 113.1, 114.1, 119.2]}, {"atom": "O214", "bonds_angstrom": {"Si172": 1.574, "Si187": 1.652}, "bond_angles_degrees": [136.8]}]}, "near_atoms_in_HSE06_angstrom": {"start": {"H271": [-0.17, -0.1, -0.08], "O214": [-0.17, 0.46, -0.87], "O225": [2.07, 0.09, -0.18], "Si187": [1.51, 0.85, -1.45], "Si172": [-1.56, 0.86, -1.7], "H161": [-1.39, -1.96, -1.54], "O244": [-2.87, 0.39, -0.96], "H270": [-1.44, 2.37, -1.68], "O232": [1.53, 2.41, -1.59], "N152": [1.75, 0.11, -3.0], "N151": [-1.38, 0.24, -3.26], "Ga149": [-1.37, -1.8, -3.07], "Ga133": [0.25, 0.83, -4.14], "O258": [-1.44, 4.21, -0.06], "Ga153": [-1.35, 3.44, -3.25], "Si171": [-4.37, 0.79, -1.55], "Si168": [-1.57, 4.22, 1.6], "N135": [0.23, 2.77, -4.08], "Ga154": [1.83, 3.39, -3.14], "Si169": [-0.7, -4.99, -0.92], "Ga129": [-3.0, 0.84, -4.18], "O266": [-4.47, 2.37, -1.54], "N130": [-2.97, 2.8, -4.03], "N155": [-1.23, -5.07, -2.69], "Ga137": [0.25, -4.36, -3.96], "Ga131": [-2.96, -4.37, -3.81], "Ga118": [0.23, 3.41, -5.93], "Ga117": [-2.97, 3.43, -5.89]}, "top, those over 0.1 Å from the start": {"H271": [0.0, 0.0, 0.0], "Si172": [-1.54, 0.3, -1.69], "H161": [-1.4, -1.4, -1.54], "H270": [-1.42, 2.18, -1.8], "N151": [-1.37, 0.19, -3.36], "Ga149": [-1.36, -1.79, -3.24], "Ga153": [-1.36, 3.27, -3.05]}, "end, those over 0.1 Å from the start": {"H271": [-1.55, 2.46, -1.67], "O214": [-0.18, 0.65, -0.98], "Si187": [1.4, 0.89, -1.41], "Si172": [-1.44, -0.07, -1.59], "H161": [-1.29, -1.61, -1.49], "O244": [-2.85, 0.3, -0.97], "H270": [-1.58, 3.07, -1.15], "O232": [1.66, 2.45, -1.57], "N151": [-1.4, 0.12, -3.3], "Ga149": [-1.35, -1.83, -3.4]}}, "other_routes_in_r²SCAN": ["Its top lies 0.27 eV under the given one's, and in it Si172–H270 doesn't change as named."], "run_times": ["r²SCAN relaxation in our DFT code (269 atoms): 61 s on 16 vCPUs (AMD EPYC).", "r²SCAN single point with a search for lower states in our DFT code, 4 runs (269 to 270 atoms): 144 to 380 s each on 16 vCPUs (AMD EPYC, Intel Xeon).", "sketches of the reaction's routes from a model of springs: 3 s on 2 vCPUs (Intel Xeon).", "searches for saddles and their ends with a learned potential, and not DFT (270 atoms): 115 s on one shared H100.", "r²SCAN single point in our DFT code, 4 runs (270 atoms): 63 to 143 s each on 16 vCPUs (AMD EPYC, Intel Xeon, Intel Xeon Platinum 8488C).", "r²SCAN relaxation of a reaction's end in our DFT code, 8 runs (270 atoms): 144 to 403 s each on 16 vCPUs (AMD EPYC, Intel Xeon, Intel Xeon 6975P-C).", "r²SCAN elastic band in our DFT code, 2 runs (270 atoms): 851 to 1,437 s each on 16 vCPUs (AMD EPYC).", "HSE06 relaxation in our DFT code (269 atoms): 459 s on 16 vCPUs (AMD EPYC).", "HSE06 single point with a search for lower states in our DFT code (269 atoms): 43 s on one H200.", "HSE06 relaxation of a reaction's end in our DFT code, 2 runs (270 atoms): 325 to 606 s each on 16 vCPUs (AMD EPYC, Intel Xeon 6975P-C).", "HSE06 elastic band in our DFT code (270 atoms): 5,977 s on 32 vCPUs (Intel Xeon).", "HSE06 single point with a search for lower states in our DFT code, 3 runs (270 atoms): 773 to 1,114 s each on 32 vCPUs (AMD EPYC).", "HISS single point with a search for lower states in our DFT code, 3 runs (270 atoms): 757 to 2,063 s each on 32 vCPUs (AMD EPYC, Intel Xeon).", "HISS single point with a search for lower states in our DFT code (269 atoms): 66 s on one H200.", "r²SCAN displacements of hydrogen in our DFT code, 3 runs (270 atoms): 574 to 1,091 s each on 16 vCPUs (AMD EPYC, AMD EPYC 9755)."]}